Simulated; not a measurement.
{"formula": "Ca3Pd3Ga8", "space_group": "C2/m", "property": "orbital make-up of the electronic states", "method": {"name": "r²SCAN, with Löwdin's projections of the states", "program": "our DFT code", "known_error": "In our tests on 61 crystals, our DFT code and VASP agreed within 0.05 eV on a centre and 1 point on a share nine times in ten, but another choice of orbitals often changes a share by 10 to 60% of itself, and typically moves a centre by 0.1 eV, or by 0.3 for an early metal's d and 0.7 for a metal's p."}, "notes": ["Our DFT code projects the states on free atoms' orbitals, made orthogonal by Löwdin's method, and our own script averages over energy, so counts and shares are approximate.", "A shell's centre is the mean energy of the middle 80% of its filled states, over all its element's atoms, and its marks are the means around their 10% and 90% points. Its count includes its share of the bonds, so a formally empty shell has one too.", "Energies are from the Fermi level, and states are counted down to −12 eV, or −17 for Ga 4s and Ga 4p. A shell may have gaps between its marks, so its centre is a mean and needn't be a level. Weight in a distant band can pull a mark far out, and the centre too.", "Densities of states are of both spins, and are converged to about 5%, except beside narrow peaks and in dips. Those at the Fermi level are averaged over about 0.1 eV, so beside a steep edge they take in its tail.", "The rest of the states lies in shells that aren't named, such as most elements' outer s, or in no orbital, as between the atoms. Most metals' empty p shells aren't projected on, so their neighbours' counts and shares take in part of that weight.", "The empty d shell of Ca is projected on for the shares, and not for the counts.", "The d shell of Ca is wide enough to take in part of the neighbours' states, so its weight at the Fermi level can be too high."], "values": {"filled_shells": {"Pd 4d": {"electrons_per_atom": 9.3, "centre_eV": -3.62, "lower_mark_eV": -5.0, "upper_mark_eV": -2.3}, "Ga 4s": {"electrons_per_atom": 1.2, "centre_eV": -6.51, "lower_mark_eV": -9.5, "upper_mark_eV": -1.9}, "Ga 4p": {"electrons_per_atom": 2.3, "centre_eV": -3.22, "lower_mark_eV": -7.6, "upper_mark_eV": -0.6}}, "states_at_the_fermi_level_per_eV_per_atom": 0.29, "mean_states_per_eV_per_atom_in_ranges_from_the_fermi_level": {"−1.5 to 0 eV": 0.36, "−0.3 to 0 eV": 0.28, "0 to 0.3 eV": 0.34, "0 to 1.5 eV": 0.35}, "shares_at_the_fermi_level_percent": {"Ga 4p": 55, "Ca 3d": 18, "Pd 4d": 13, "Ga 4s": 9, "the rest": 6}, "states_at_the_fermi_level_per_eV_per_atom_of_its_element": {"Ca 3d": 0.25, "Pd 4d": 0.17, "Ga 4s": 0.046, "Ga 4p": 0.28}}, "structure": {"cell": {"a": 15.565, "b": 4.353, "c": 9.153, "beta": 123.72}, "sites": [["Ca", "2a", 0, 0, 0], ["Ca", "4i", 0.2932, 0, 0.3021], ["Pd", "2c", 0, 0, 0.5], ["Pd", "4i", 0.3366, 0, 0.9969], ["Ga", "4i", 0.1387, 0, 0.8448], ["Ga", "4i", 0.1405, 0, 0.4243], ["Ga", "4i", 0.3433, 0, 0.7216], ["Ga", "4i", 0.4975, 0, 0.3198]], "relaxed_in": "r²SCAN", "starting_structure": "a calculated one from the Alexandria database"}, "ground_state": {"method": "r²SCAN", "program": "our DFT code", "energy_above_hull_meV_per_atom": 38, "magnetic_order": "none"}, "notes_on_the_results": {"notes": ["Within 1.5 eV of the Fermi level the density of states, per eV and atom and averaged over about 0.1 eV, is highest (0.47) at the lower end of that range. Within 1.5 eV of the Fermi level it is lowest (0.27) at −0.15 eV.", "The remaining notes are on the crystal's structure and ground state.", "Another structure of this formula, one from Alexandria in space group Immm, lies 23 meV per atom below the crystal."]}, "run_times": {"this_property": ["Our DFT code, r²SCAN single point with density of states, 2 runs (14 atoms, 9×9×9 k-mesh, 17×17×17 k-mesh for the density of states): 6.2 to 6.5 min each on 16 vCPUs (Intel Xeon).", "Of these, the runs added for the analysis of the shells (methods run: r²SCAN) used 1.7 vCPU-hours.", "Of these, the runs added for the analysis of the Fermi level (methods run: r²SCAN) used 98 vCPU-minutes.", "A calculation may also rest on runs that weren't added for it."]}}